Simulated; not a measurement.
{"formula": "ZrPd5Si", "space_group": "P4/mmm", "property": "optical response and colour of a metal", "method": {"name": "r²SCAN", "program": "dft", "known_error": "In our tests on 21 metals, its reflectance near 633 nm missed the measured one by 4 percentage points in the median, but by 19 to 28 in copper, TiN and AuAl₂, and in an earlier test by 38 in VN."}, "notes": ["The spectrum is that of independent particles, without local fields or spin–orbit coupling. The free electrons' damping isn't calculated, but taken as 0.1 eV. The transitions between bands are smeared by 0.1 eV, and their lifetimes, which would smooth peaks and dips, are left out.", "A reflectance is a flat surface's at normal incidence, and the colour is that of its mirror reflection in daylight. They and ε are means over polarisations. The film is free-standing and has that mean ε, and the sunlight is AM1.5G. The sphere is far smaller than the wavelength, and a value for a range is a mean over photon energy.", "The lowest plasmon is taken as the first energy at which ε₁ rises through zero with an ε₂ under 2, or under 5 if that zero is sharp."], "values": {"unscreened_plasma_energy_of_free_electrons_eV": 2.93, "least_unscreened_plasma_energy_over_polarisations_eV": 2.75, "polarisation_of_plasmon_and_onset": "none, as they are those of the mean ε", "lowest_plasmon_eV": null, "interband_onset_eV": null, "reflectance_percent": {"450 nm": 62, "550 nm": 59, "633 nm": 56, "650 nm": 56}, "permittivity_at_633_nm": {"ε1": 13, "ε2": 31}, "interband_ε2": {"0.5 eV": 8.8, "0.75 eV": 17, "1 eV": 23, "1.25 eV": 30, "1.5 eV": 27, "2 eV": 31, "3 eV": 16, "5 eV": 8.7}, "colour_CIELAB": {"L*": 81, "a*": -2, "b*": -2, "C*": 3}, "sunlight_absorbed_by_an_opaque_piece_percent": 44, "daylight_through_a_10_nm_film_percent": 13, "width_of_hyperbolic_range_eV": 0.0, "absorption_of_a_small_sphere_in_water_um2_per_um3": {"400 to 700 nm": 10, "700 to 1350 nm": 2.7}, "mean_interband_ε2_from_800_to_2500_nm": 22}, "structure": {"cell": {"a": 3.991, "c": 6.885}, "sites": [["Zr", "1a", 0, 0, 0], ["Pd", "1c", 0.5, 0.5, 0], ["Pd", "4i", 0, 0.5, 0.2916], ["Si", "1d", 0.5, 0.5, 0.5]], "relaxed_in": "r²SCAN", "starting_structure": "a calculated one from the Alexandria database"}, "ground_state": {"method": "r²SCAN", "program": "dft", "energy_above_hull_meV_per_atom": 0, "magnetic_order": "none"}, "notes_on_the_results": {"notes": ["The free electrons' plasma energy is 2.93 eV (3.0 across c and 2.7 along c). The mean ε₁ first rises through zero at 0.44 eV, but with an ε₂ of 16 that is too damped to count as a plasmon. The mean ε has no plasmon up to 24 eV.", "Up to 8 eV, the mean ε₂ of the transitions between bands has a local peak of 33 at 2.2 eV. It is already over 1 at 0.3 eV, the lowest energy that is looked at, so no onset is given.", "The absorption of a small sphere of it in water has no strong, clear peak between 0.5 and 5 eV, but rises to 59 μm² per μm³ by 5 eV. The sphere's plasmon needs ε₁ near −3.5 and a small ε₂.", "From 2.33 eV to 2.67 eV, ε₁ is negative for one polarisation and positive for another, and that is the widest of several such stretches. But to count as hyperbolic it has to be larger in size than ε₂ in both, and no such range is 0.05 eV wide. Within that stretch it comes nearest at 2.46 eV, where ε is −3.4 + 29i across c and 3.8 + 34i along c."]}, "run_times": {"this_property": ["r²SCAN single point with independent-particle optics (7 atoms, 512 k-points, 64 empty bands): 9.1 min on 4 vCPUs (AMD EPYC)."]}}